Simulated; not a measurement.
{"series": "on bare Ir(111): M(C₅H₅)₂ dissociates at its bond to Cp", "what_changes": "the central atom M", "about": "These values are gathered from the members' own records, and the series may have further members that aren't given here. A pair of members is compared in the methods that have both. The methods disagree on it if two put it in opposite orders, each by more than any stated margin, and it's otherwise too close to tell if one is within that margin. Signs are counted likewise. A percentage is null where the mean size is within the margin. Agreement between methods doesn't show that they're right.", "quantities": [{"quantity": "the adsorption energy, in eV", "methods_and_checks": ["Plane-wave PAW DFT on slabs in the DFT code, with no zero-point terms. A learned potential proposed the structures, r²SCAN+rVV10 converged them, and any other method is a single point on those. This sort of step missed our check against measurements. Against 10 barriers from the gas to the dissociation of H₂, CH₄ and NH₃ on elemental metals, derived from experiments, r²SCAN+rVV10 was off by 0.34 eV on average (55% of their mean size), and too low in 9. Of 24 differences over 0.3 eV between those cases, r²SCAN+rVV10 had the right sign in 24, and was off by 0.26 eV (35%) on average. Most of the references are for a rigid face, where ours relaxes. That of H₂ on Ru is on the way in from the gas, where ours is a later saddle. No precursor was checked. RPBE has no dispersion term, so can put a state that dispersion binds, as it does a large adsorbed molecule, far too high. The methods' agreement is therefore also counted without it."], "members": [{"member": "Co", "note": "Its own record lists a doubt. Its path starts with one bond already parted, for which no saddle was located.", "r²SCAN+rVV10": -1.77, "rev-vdW-DF2": -1.69, "RPBE": -0.43}, {"member": "Ru", "note": "Its own record lists a doubt. A deeper minimum, in which a bond had already parted, isn't counted.", "r²SCAN+rVV10": -0.96, "rev-vdW-DF2": -0.7, "RPBE": 0.43}], "agreement": {"margin": 0.03, "all methods but RPBE": {"on_each_member's_sign": {"agree": 2, "disagree": 0}, "on_each_pair's_order": {"agree": 1, "disagree": 0}}, "all methods": {"on_each_member's_sign": {"agree": 1, "disagree": 1}, "on_each_pair's_order": {"agree": 1, "disagree": 0}}, "rev-vdW-DF2 against r²SCAN+rVV10": {"on_each_member's_sign": {"agree": 2, "disagree": 0}, "on_each_pair's_order": {"agree": 1, "disagree": 0}, "mean_difference": 0.17, "mean_absolute_difference_as_percent_of_the_mean_size": 12.5, "mean_absolute_difference_in_changes_between_members_as_percent_of_their_mean_size": 22.2}, "RPBE against r²SCAN+rVV10": {"on_each_member's_sign": {"agree": 1, "disagree": 1}, "on_each_pair's_order": {"agree": 1, "disagree": 0}, "mean_difference": 1.36, "mean_absolute_difference_as_percent_of_the_mean_size": 100.0, "mean_absolute_difference_in_changes_between_members_as_percent_of_their_mean_size": 6.2}}}, {"quantity": "the reaction energy, in eV", "methods_and_checks": ["Plane-wave PAW DFT on slabs in the DFT code, with no zero-point terms. A learned potential proposed the structures, r²SCAN+rVV10 converged them, and any other method is a single point on those. This sort of step missed our check against measurements. Against 10 barriers from the gas to the dissociation of H₂, CH₄ and NH₃ on elemental metals, derived from experiments, r²SCAN+rVV10 was off by 0.34 eV on average (55% of their mean size), and too low in 9. Of 24 differences over 0.3 eV between those cases, r²SCAN+rVV10 had the right sign in 24, and was off by 0.26 eV (35%) on average. Most of the references are for a rigid face, where ours relaxes. That of H₂ on Ru is on the way in from the gas, where ours is a later saddle. No precursor was checked. RPBE has no dispersion term, so can put a state that dispersion binds, as it does a large adsorbed molecule, far too high. The methods' agreement is therefore also counted without it."], "members": [{"member": "Co", "note": "Its own record lists a doubt.", "r²SCAN+rVV10": -4.16, "rev-vdW-DF2": -3.74, "RPBE": -1.51}, {"member": "Ru", "note": "Its own record lists a doubt. A deeper minimum, in which a bond had already parted, isn't counted.", "r²SCAN+rVV10": -3.15, "rev-vdW-DF2": -2.62, "RPBE": -0.31}], "agreement": {"margin": 0.03, "all methods but RPBE": {"on_each_member's_sign": {"agree": 2, "disagree": 0}, "on_each_pair's_order": {"agree": 1, "disagree": 0}}, "all methods": {"on_each_member's_sign": {"agree": 2, "disagree": 0}, "on_each_pair's_order": {"agree": 1, "disagree": 0}}, "rev-vdW-DF2 against r²SCAN+rVV10": {"on_each_member's_sign": {"agree": 2, "disagree": 0}, "on_each_pair's_order": {"agree": 1, "disagree": 0}, "mean_difference": 0.475, "mean_absolute_difference_as_percent_of_the_mean_size": 13.0, "mean_absolute_difference_in_changes_between_members_as_percent_of_their_mean_size": 10.9}, "RPBE against r²SCAN+rVV10": {"on_each_member's_sign": {"agree": 2, "disagree": 0}, "on_each_pair's_order": {"agree": 1, "disagree": 0}, "mean_difference": 2.75, "mean_absolute_difference_as_percent_of_the_mean_size": 75.1, "mean_absolute_difference_in_changes_between_members_as_percent_of_their_mean_size": 18.8}}}]}